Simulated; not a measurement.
{"formula": "Ba3Sc2O5Te", "space_group": "P4/mmm", "property": "dielectric response", "method": {"name": "r²SCAN perturbation theory, at 0 K", "program": "dft", "known_error": "In our tests against measurements, in r²SCAN, electronic permittivities under 5, in transition metals' compounds, were typically 10% off (4 crystals), and static ones from 20 to 40 were 16% off (20, mostly measured at room temperature)."}, "notes": ["The indices and the reflectance, at normal incidence, hold well below the gap and above the vibrations, and the polarisability is by Clausius and Mossotti's relation. A single permittivity is a mean over directions, and the single index and the reflectance follow from the mean electronic permittivity. The principal indices are listed lowest first, and the birefringence is their spread.", "Tensors have x along a and y in the plane of a and b, and a Born tensor is that of the atom at its site's listed position, with a row for each direction of the field. An element's sites are numbered in the structure's order.", "The listed frequencies are harmonic, at Γ and transverse, with each degenerate set given once. Stability away from Γ wasn't calculated.", "The values leave out spin–orbit coupling.", "The remaining notes are on the crystal's structure and ground state.", "The gap in r²SCAN is typically 20 to 30% too narrow, by our tests.", "With spin–orbit coupling a gap in r²SCAN is usually too narrow, so it needn't be nearer the real one than the gap without."], "values": {"static_permittivity": 22.3, "electronic_permittivity": 4.89, "ionic_permittivity": 17.4, "refractive_index": 2.21, "principal_refractive_indices": [2.21, 2.21, 2.216], "birefringence": 0.007, "reflectance_below_the_gap": 0.142, "electronic_polarisability_Å3_per_formula_unit": 28.3, "static_permittivity_tensor": [[21.9, 0, 0], [0, 21.9, 0], [0, 0, 23.2]], "electronic_permittivity_tensor": [[4.88, 0, 0], [0, 4.88, 0], [0, 0, 4.91]], "born_charges_e": [{"site": "Ba1", "mean": 2.82, "tensor": [[2.67, 0, 0], [0, 2.67, 0], [0, 0, 3.13]]}, {"site": "Ba2", "mean": 2.54, "tensor": [[2.46, 0, 0], [0, 2.46, 0], [0, 0, 2.69]]}, {"site": "Sc", "mean": 4.11, "tensor": [[4.14, 0, 0], [0, 4.14, 0], [0, 0, 4.04]]}, {"site": "O1", "mean": -2.72, "tensor": [[-1.79, 0, 0], [0, -1.79, 0], [0, 0, -4.58]]}, {"site": "O2", "mean": -2.79, "tensor": [[-3.58, 0, 0], [0, -2.36, 0], [0, 0, -2.45]]}, {"site": "Te", "mean": -2.22, "tensor": [[-2.21, 0, 0], [0, -2.21, 0], [0, 0, -2.23]]}], "infrared_active_frequencies_cm-1": [66, 70, 100, 135, 151, 153, 242, 277, 339, 423, 725], "permittivity_that_each_adds": [3.1, 3.93, 0.0, 0.0, 2.7, 0.8, 0.02, 5.12, 1.13, 0.37, 0.24], "other_optical_frequencies_cm-1": [72, 120, 177, 216, 232, 277, 278, 420, 487], "highest_polar_longitudinal_frequency_cm-1": 788}, "structure": {"cell": {"a": 4.211, "c": 11.828}, "sites": [["Ba", "1a", 0, 0, 0], ["Ba", "2g", 0, 0, 0.3321], ["Sc", "2h", 0.5, 0.5, 0.1663], ["O", "1c", 0.5, 0.5, 0], ["O", "4i", 0, 0.5, 0.1886], ["Te", "1d", 0.5, 0.5, 0.5]], "relaxed_in": "r²SCAN", "starting_structure": "a calculated one, made by putting other elements into a structure from the Materials Project or the Crystallography Open Database and relaxing it with the learned potential PET-OMat"}, "ground_state": {"method": "r²SCAN", "program": "dft", "energy_above_hull_meV_per_atom": 0, "magnetic_order": "none"}, "notes_on_the_results": {"notes": ["Of the 17.4 that the ions add to the mean permittivity, 5.12 comes from the vibration at 277 cm⁻¹ (kinetic energy 50% Sc and 48% O), 3.93 from that at 70 cm⁻¹ (61% Te and 37% Ba) and 3.10 from that at 66 cm⁻¹ (76% Ba and 22% Te). The polar vibrations' mean frequency, weighted by what each adds and taken over inverse squares, is 100 cm⁻¹.", "The lowest optical vibration's kinetic energy is 76% Ba and 22% Te, and the highest one's 89% O and 10% Sc.", "The structure's symmetry forbids piezoelectricity."]}, "run_times": {"this_property": ["r²SCAN DFPT Γ-point phonons, permittivity and Born charges with their ground state (11 atoms, 100 k-points, further k-points of its own for the field's response): 67 s on 16 vCPUs (Intel Xeon)."]}}